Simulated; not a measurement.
{"formula": "Ti3Ga2Al", "space_group": "C2/c", "property": "optical response and colour of a metal", "method": {"name": "r²SCAN", "program": "dft", "known_error": "In our tests on 21 metals, its reflectance near 633 nm missed the measured one by 4 percentage points in the median, but by 19 to 28 in copper, TiN and AuAl₂, and in an earlier test by 38 in VN."}, "notes": ["The spectrum is that of independent particles, without local fields or spin–orbit coupling. The free electrons' damping isn't calculated, but taken as 0.1 eV. The transitions between bands are smeared by 0.1 eV, and their lifetimes, which would smooth peaks and dips, are left out.", "A reflectance is a flat surface's at normal incidence, and the colour is that of its mirror reflection in daylight. They and ε are means over polarisations. The film is free-standing and has that mean ε, and the sunlight is AM1.5G. The sphere is far smaller than the wavelength, and a value for a range is a mean over photon energy.", "The lowest plasmon is taken as the first energy at which ε₁ rises through zero with an ε₂ under 2, or under 5 if that zero is sharp. The strongest peak of energy loss can lie far higher. Over 8 eV ε₁ often grazes zero, so the plasmon can be many eV wide, and another zero could have counted. Its energy hasn't been tested against measurement."], "caution": "The crystal's structure or ground state is in some doubt; see the notes after the results.", "values": {"unscreened_plasma_energy_of_free_electrons_eV": 2.27, "least_unscreened_plasma_energy_over_polarisations_eV": 1.97, "polarisation_of_plasmon_and_onset": "in the direction in which the crystal conducts best", "lowest_plasmon_eV": 16.72, "interband_onset_eV": null, "reflectance_percent": {"450 nm": 53, "550 nm": 54, "633 nm": 54, "650 nm": 54}, "permittivity_at_633_nm": {"ε1": 3.5, "ε2": 23}, "interband_ε2": {"0.5 eV": 53, "0.75 eV": 38, "1 eV": 32, "1.25 eV": 31, "1.5 eV": 29, "2 eV": 23, "3 eV": 14, "5 eV": 12}, "colour_CIELAB": {"L*": 78, "a*": 0, "b*": 1, "C*": 1}, "sunlight_absorbed_by_an_opaque_piece_percent": 45, "daylight_through_a_10_nm_film_percent": 21, "width_of_hyperbolic_range_eV": 0.0, "absorption_of_a_small_sphere_in_water_um2_per_um3": {"400 to 700 nm": 14, "700 to 1350 nm": 4.2}, "mean_interband_ε2_from_800_to_2500_nm": 35}, "structure": {"cell": {"a": 13.862, "b": 5.373, "c": 5.215, "beta": 102.37}, "sites": [["Ti", "4e", 0, 0.1269, 0.25], ["Ti", "8f", 0.1683, 0.3763, 0.5793], ["Ga", "8f", 0.1643, 0.1234, 0.0487], ["Al", "4e", 0, 0.6222, 0.25]], "relaxed_in": "r²SCAN", "starting_structure": "a calculated one from the Alexandria database"}, "ground_state": {"method": "r²SCAN", "program": "dft", "energy_above_hull_meV_per_atom": 45, "magnetic_order": "none"}, "notes_on_the_results": {"notes": ["The free electrons' plasma energy is 2.27 eV (2.5 nearly perpendicular to the ab plane, 2.3 along b and 2.0 at 5° from a). The plasmon is given for light polarised in the direction in which the crystal conducts best. That polarisation's ε₁ first rises through zero at 0.33 eV, but with an ε₂ of 48 that is too damped to count as a plasmon. The lowest zero that is sharp, or has little loss, is the plasmon at 16.72 eV.", "Up to 8 eV, the mean ε₂ of the transitions between bands has a local peak of 12 at 5.7 eV. For light polarised in the direction in which the crystal conducts best, the ε₂ of the transitions between bands is already over 1 at 0.3 eV, the lowest energy that is looked at, so no onset is given. A clear window, in which it stays under 1 just above the plasmon, is looked for only where the plasmon lies under 5 eV.", "At 633 nm, by axis, ε is −0.96 + 23i at 25° from c, 4.8 + 21i at 13° from a and 6.7 + 24i along b. Depending on the polarisation, the reflectance runs from 52 to 57%, a contrast of 5 points.", "The absorption of a small sphere of it in water has no strong, clear peak between 0.5 and 5 eV, but rises to 39 μm² per μm³ by 5 eV. The sphere's plasmon needs ε₁ near −3.5 and a small ε₂.", "From 1.63 eV to 2.76 eV, ε₁ is negative for one polarisation and positive for another, and that is the widest of several such stretches. But to count as hyperbolic it has to be larger in size than ε₂ in both, and no such range is 0.05 eV wide. Within that stretch it comes nearest at 2.32 eV, where ε is −2.8 + 20i nearly perpendicular to the ab plane and 4.1 + 22i along b.", "The remaining notes are on the crystal's structure and ground state.", "Another structure of this formula, one built by analogy with a form of Ti₃VGa₂, in space group Cmmm, lies 39 meV per atom below the crystal."]}, "run_times": {"this_property": ["r²SCAN single point with independent-particle optics (12 atoms, 336 k-points, 154 bands, k·p interpolation between the k-points): 33 s on 16 vCPUs (AMD EPYC)."]}}